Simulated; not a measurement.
{"formula": "Zr3O3N2", "space_group": "Cm", "property": "large polarons", "method": {"name": "r²SCAN, by Fröhlich's model and Feynman's solution of it, from the band masses, the Born charges and the vibrations at Γ", "program": "dft", "known_error": "In our tests on six simple semiconductors and halides, the electrons' coupling lay within 20% of the value that follows from measurements in five (listed by Devreese, arXiv:cond-mat/0004497) and was half of it in CuCl (whose measured phonon we took from memory), and holes, edges of d or f bands and compounds of Pb, Bi or Po weren't tested."}, "notes": ["Masses are in electron masses, at the polar phonons' energy from each band edge, and α is the Fröhlich coupling. The model leaves out short-range forces, which can trap a carrier whatever its α.", "Here k is in the reciprocal vectors of the cell that is given.", "The remaining notes are on the crystal's structure and ground state.", "The gap in r²SCAN is typically 20 to 30% too narrow, by our tests."], "caution": "The crystal's structure or ground state is in some doubt; see the notes after the results.", "structure": {"cell": {"a": 10.695, "b": 4.01, "c": 10.71, "beta": 90.59}, "sites": [["Zr", "2a", 0, 0, 0], ["Zr", "2a", 0.0063, 0, 0.3839], ["Zr", "2a", 0.045, 0, 0.6924], ["Zr", "2a", 0.6716, 0, 0.193], ["Zr", "2a", 0.7194, 0, 0.5], ["Zr", "2a", 0.7266, 0, 0.8834], ["O", "2a", 0.1098, 0, 0.1952], ["O", "2a", 0.171, 0, 0.8634], ["O", "2a", 0.6166, 0, 0.7005], ["O", "2a", 0.8183, 0, 0.3289], ["O", "2a", 0.8206, 0, 0.0631], ["O", "2a", 0.9075, 0, 0.5561], ["N", "2a", 0.1601, 0, 0.5226], ["N", "2a", 0.565, 0, 0.3633], ["N", "2a", 0.5686, 0, 0.0188], ["N", "2a", 0.9092, 0, 0.8292]], "relaxed_in": "r²SCAN", "starting_structure": "a calculated one from the Materials Project"}, "values": {"electron_frohlich_coupling": 2.25, "electron_polaron_binding_meV": 195, "electron_polaron_mass_m_e": 2.3, "hole_frohlich_coupling": 2.43, "hole_polaron_binding_meV": 213, "hole_polaron_mass_m_e": 3.2, "mean_longitudinal_polar_phonon_meV": 85}, "ground_state": {"method": "r²SCAN", "program": "dft", "energy_above_hull_meV_per_atom": 37, "magnetic_order": "none"}, "notes_on_the_results": {"notes": ["ε∞ is 5.40 and ε₀ is 19.0, and 1/ε∞ − 1/ε₀, as a mean over directions, is 0.132. The longitudinal polar modes that screen most lie between 69 and 103 meV.", "Electrons, at the zone-boundary point k = (1, 0, −0.5): the conductivity mass is 1.2, and α uses ⟨√m⟩² = 1.7. Summed over the polar modes, α is 2.25, and with a mean phonon of 84 meV the length √(ħ/2mω) is 5.1 Å. That is only a few atomic spacings, so the model's values are rough, and the carrier may well trap itself and hop. The polaron is bound by 195 meV, and its mass is 2.3. With the band's anisotropy, the coupling adds to the polaron's mass, to first order, as α = 3.27 would in a round band. By direction and band, the masses run from about 0.51 to 12 or more, so one mass stands for them only roughly. The band is no ellipsoid, and by a rough estimate its warping could change the polaron's mass by a tenth to a fifth.", "Holes, at a point near k = (1, 0.23, −0.06): the conductivity mass is 1.5, and α uses ⟨√m⟩² = 2.0. Summed over the polar modes, α is 2.43, and with a mean phonon of 85 meV the length √(ħ/2mω) is 4.7 Å. The polaron is bound by 213 meV, and its mass is 3.2. With the band's anisotropy, the coupling adds to the polaron's mass, to first order, as α = 3.60 would in a round band. By direction and band, the masses run from about 0.60 to 32 or more, so one mass stands for them only roughly. So heavy a carrier, with so short a length, may really be a small polaron, which this model doesn't describe. Many carriers would lie further from the edge than the band was followed, so the conductivity mass and the polaron's mass are rough. The band is no ellipsoid, and by a rough estimate its warping could change the polaron's mass by a tenth to a fifth. Another valley at Γ, 0.15 eV further from the gap, is left out.", "Each band within 0.12 eV of an edge is calculated out to 0.4 Å⁻¹ from it, and interpolated smoothly between the calculated directions. The conductivity mass is from the carriers' mean squared speed in those bands, by Boltzmann's weights. Their kT is set to two fifths of the phonons' energy, so that a parabolic band's current would be carried at that energy.", "For the coupling and the range of masses, a band is taken as a parabola in each direction, which understates α and the polaron's mass where it flattens further out. Where it doesn't reach the phonons' energy, the parabola is fitted where it comes nearest to that, and is rough. In the coupling, a split-off band counts by its Boltzmann factor at 300 K, or is left out if it's over 0.04 eV away and flat in some direction. A polaron's mass is the conductivity mass times the factor that Feynman's whole solution gives for the ellipsoid that best fits its band.", "The remaining notes are on the crystal's structure and ground state.", "Another structure of this formula, one from the Materials Project in space group Cm too but with its atoms arranged differently, lies 34 meV per atom below the crystal."]}, "run_times": {"this_property": ["r²SCAN DFPT Γ-point phonons, permittivity and Born charges with their ground state (16 atoms, 48 k-points, further k-points of its own for the field's response): 50 s on 16 vCPUs (AMD EPYC).", "r²SCAN single point with band energies, 2 runs (16 atoms, 48 k-points): 17 s (bands at 105 k-points) and 26 s (bands at 393 k-points) on 16 vCPUs (AMD EPYC).", "r²SCAN single point with band energies, 4 runs (16 atoms, 48 k-points): from 11 s (bands at 1 k-point) to 13 s (bands at 5 k-points) on 4 vCPUs (AMD EPYC), summing to 48 s.", "r²SCAN single point with band energies (16 atoms, 48 k-points, bands at 393 k-points): 2.9 min on 4 vCPUs (Intel Xeon).", "Together these used 40 vCPU-minutes."]}}